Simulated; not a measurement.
{"formula": "BaF4", "space_group": "R-3m", "property": "orbital make-up of the electronic states", "method": {"name": "r²SCAN, with Löwdin's projections of the states", "program": "our DFT code", "known_error": "In our tests on 61 crystals, our DFT code and VASP agreed within 0.05 eV on a centre and 1 point on a share nine times in ten, but another choice of orbitals often changes a share by 10 to 60% of itself, and typically moves a centre by 0.1 eV, or by 0.3 for an early metal's d and 0.7 for a metal's p."}, "notes": ["Our DFT code projects the states on free atoms' orbitals, made orthogonal by Löwdin's method, and our own script averages over energy, so counts and shares are approximate.", "A shell's centre is the mean energy of the middle 80% of its filled states, over all its element's atoms, and its marks are the means around their 10% and 90% points. Its count includes its share of the bonds, so a formally empty shell has one too.", "What a shell has below the lowest energy that is counted, as in the 2s bands of N, O and F, is left out, so its count can be short.", "Energies are from the valence-band top, and states are counted down to −12 eV, or −17 for Ba 5p. A shell may have gaps between its marks, so its centre is a mean and needn't be a level. Weight in a distant band can pull a mark far out, and the centre too.", "The shares of the highest filled and the lowest empty state are means over any states that are degenerate with them. Those within 0.3 eV can differ, since a flatter band nearby can outweigh that state.", "The rest of the states lies in shells that aren't named, such as most elements' outer s, or in no orbital, as between the atoms. Most metals' empty p shells aren't projected on, so their neighbours' counts and shares take in part of that weight.", "The empty d shell of Ba is projected on for the shares, and not for the counts.", "The d shell of Ba is wide enough to take in part of the neighbours' states, so its weight in the filled states can be too high.", "These states are calculated without spin–orbit coupling, which would split Ba 5p.", "The remaining notes are on the crystal's structure and ground state.", "The gap of a halide in r²SCAN is typically 25 to 35% too narrow, by our tests."], "caution": "The crystal's structure or ground state is in some doubt; see the notes after the results.", "structure": {"cell": {"a": 4.695, "c": 11.038}, "sites": [["Ba", "3a", 0, 0, 0], ["F", "6c", 0, 0, 0.2424], ["F", "6c", 0, 0, 0.4274]], "relaxed_in": "r²SCAN", "starting_structure": "a calculated one from the Alexandria database"}, "values": {"filled_shells": {"Ba 5p": {"electrons_per_atom": 6.0, "centre_eV": -8.53, "lower_mark_eV": -8.7, "upper_mark_eV": -7.4}, "F 2p": {"electrons_per_atom": 5.4, "centre_eV": -1.75, "lower_mark_eV": -5.0, "upper_mark_eV": -0.3}}, "shares_within_0.3_eV_of_the_valence_band_top_percent": {"F 2p": 97, "Ba 5d": 1, "the rest": 2}, "shares_within_0.3_eV_of_the_conduction_band_bottom_percent": {"F 2p": 97, "Ba 5d": 1, "the rest": 2}, "shares_of_the_highest_filled_state_percent": {"F 2p": 96, "the rest": 4}, "shares_of_the_lowest_empty_state_percent": {"F 2p": 96, "Ba 5d": 1, "the rest": 3}}, "ground_state": {"method": "r²SCAN", "program": "our DFT code", "energy_above_hull_meV_per_atom": 12, "magnetic_order": "none"}, "notes_on_the_results": {"notes": ["The highest energy at which Ba 5p holds most of the states is −8.37 eV, and the next band begins 2.15 eV above that.", "The remaining notes are on the crystal's structure and ground state.", "The crystal's relaxation moved far from the starting structure."]}, "run_times": {"this_property": ["Our DFT code, r²SCAN single point with density of states, 2 runs (5 atoms, 7×7×7 k-mesh, 15×15×15 k-mesh for the density of states): 15 to 17 s each on 4 vCPUs (Intel Xeon).", "Of these, the runs added for the analysis of the shells (methods run: r²SCAN) used 60 vCPU-seconds.", "Of these, the runs added for the analysis of the band edges (methods run: r²SCAN) used 68 vCPU-seconds.", "A calculation may also rest on runs that weren't added for it."]}}